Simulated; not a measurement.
{"formula": "In4AsP3", "space_group": "Amm2", "property": "point defect", "of": {"defect": "interstitial H"}, "method": {"name": "DD-RSH-CAM supercell at one k-point, with the atoms held where r²SCAN+rVV10 left them after a search in PBEsol, and corrected for its size", "program": "VASP 6.6.1, with our DFT code for the band gap and the permittivities, and pydefect 0.10.1 for the correction", "known_error": "Hydrogen's levels were 0.13 eV from measured ones on average in eight semiconductors."}, "notes": ["Charges from +3 to −1 were calculated, in a supercell of 48 atoms whose images lie 11.1 Å apart. There, at one mean-value k-point, away from Γ, VASP relaxed 21 defect structures with PBEsol, and then, with r²SCAN+rVV10, the best at each charge that the defect held. A relaxation stops, often at its first step in the second functional, once it is predicted to gain under 4 meV more in the first or 8 meV in the second, and that gain is counted. One that runs out of steps may have up to 50 meV left. The size correction (after Kumagai and Oba) uses a static permittivity of 13.1 to 13.2 by axis.", "Only its likeliest places were calculated, so a lower one may have been missed. Only the nearest neighbours are listed, so longer bonds may be left out.", "A shallow level's depth isn't the hybrid's own, since the model takes its mass and permittivity from the study in r²SCAN."], "caution": "The crystal's structure or ground state is in some doubt; see the notes after the results.", "structure": {"cell": {"a": 4.195, "b": 8.392, "c": 11.87}, "sites": [["In", "2a", 0, 0, 0], ["In", "2a", 0, 0, 0.4955], ["In", "4e", 0.5, 0.2456, 0.2438], ["As", "2b", 0.5, 0, 0.8704], ["P", "2b", 0.5, 0, 0.371], ["P", "4d", 0, 0.2493, 0.6208]], "relaxed_in": "r²SCAN+rVV10", "starting_structure": "a calculated one from the Materials Project"}, "values": {"host_band_gap_eV": 1.14, "stable_charges": [1, 0], "transition_levels": [{"charges": "+1/0", "above_valence_band_eV": 1.14, "below_conduction_band_eV": 0.0, "kind": "shallow donor"}]}, "ground_state": {"method": "r²SCAN+rVV10", "program": "our DFT code", "energy_above_hull_meV_per_atom": 4, "magnetic_order": "none"}, "notes_on_the_results": {"notes": ["VASP then ran DD-RSH-CAM on three of the defect's structures and on the perfect cell, with the atoms held. Those are the states that were stable in r²SCAN or might become so, and the hybrid hasn't tested any other charge. The valence-band top is the perfect cell's highest level, moved by r²SCAN's step from its k-point to the true top, and the gap of 1.1 eV is DD-RSH-CAM's by our DFT code. DD-RSH-CAM's share of exact exchange falls from 100% at short range to 10% at long range, which is the inverse of the crystal's electronic permittivity, and is half way between at 0.4 Å.", "As the Fermi level rises through the gap, the defect's charge goes from +1 to 0. (+1/0) is shallow: no deeper state of its electron was found, and a hydrogen-like model with a calculated band mass of 0.083 free-electron masses binds it by under 0.01 eV. No negative state was found to be stable in the gap (though the crossing (+1/−1) lies only 0.09 eV inside the conduction band).", "Counting from the valence-band top, the study from r²SCAN+rVV10's energies, in HSE06's gap of 1.1 eV, has (+1/−1) at 1.08 eV. That puts (+1/−1) 0.02 eV below HSE06's conduction-band bottom.", "At a charge of +1, it has 1 P at 1.40 Å.", "The remaining notes are on the crystal's structure and ground state.", "At its size, the gap in r²SCAN+rVV10 is typically 20 to 40% too narrow, by our tests, and can be under half the real one."]}, "run_times": {"this_property": ["Our DFT code, r²SCAN DFPT permittivity and Born charges with their ground state (8 atoms, 225 k-points, further k-points of its own for the field's response): 65 s on 16 vCPUs (AMD EPYC).", "Our DFT code, RPA@r²SCAN dielectric matrix at one q-point with its ground state (8 atoms, 2 k-points, 872 empty bands, 150 eV screening cutoff): 15 s on 16 vCPUs (AMD EPYC).", "Our DFT code, DD-RSH-CAM single point (8 atoms, 105 k-points): 93 s on 16 vCPUs (AMD EPYC).", "Our DFT code, DD-RSH-CAM's screened stand-in single point with band energies (8 atoms, 105 k-points, bands at 1 k-point): 2.0 min on 16 vCPUs (AMD EPYC).", "Our DFT code, r²SCAN single point, 2 runs (8 atoms): 9 s (54 k-points) and 14 s (225 k-points) on 4 vCPUs (AMD EPYC).", "Our DFT code, r²SCAN single point with band energies (8 atoms, 120 k-points, bands at 124 k-points): 11 s on 16 vCPUs (AMD EPYC).", "Our DFT code, r²SCAN single point with band energies, 2 runs (8 atoms, bands at 4 k-points): 7 s (96 k-points) and 10 s (120 k-points) on 4 vCPUs (AMD EPYC).", "Our DFT code, HSE06 single point with band energies (8 atoms, 105 k-points, bands at 1 k-point): 61 s on 16 vCPUs (AMD EPYC).", "Our DFT code, r²SCAN DFPT Γ-point phonons, permittivity and Born charges with their ground state (8 atoms, 225 k-points, further k-points of its own for the field's response): 78 s on 16 vCPUs (AMD EPYC).", "pydefect, finite-size charge corrections, 23 runs: 2 to 3 s each on 4 vCPUs (AMD EPYC), summing to 50 s.", "Its runs, timed or not, include those on the perfect crystal, and the semilocal search for the defect's structures."]}}